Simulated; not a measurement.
{"formula": "Ag2HgSiSe4", "space_group": "I-42m", "property": "dielectric response", "method": {"name": "r²SCAN perturbation theory for the field, and r²SCAN+rVV10 finite displacements for the vibrations, at 0 K", "program": "dft", "known_error": "In our tests against measurements, in r²SCAN, electronic permittivities were typically 5% off (81 crystals)."}, "notes": ["The remaining notes are on the crystal's structure and ground state.", "The ground state's two gaps alone don't show whether spin–orbit coupling has inverted the bands.", "r²SCAN+rVV10 puts Cu's and Ag's filled d levels too high, so such a compound's gap is typically 0.6 to 1.1 eV too narrow, and can close."], "caution": "Some of these results are doubtful; see the notes after them.", "values": {"static_permittivity": null, "electronic_permittivity": null, "ionic_permittivity": null, "refractive_index": null, "principal_refractive_indices": null, "birefringence": null, "reflectance_below_the_gap": null, "electronic_polarisability_Å3_per_formula_unit": null, "static_permittivity_tensor": null, "electronic_permittivity_tensor": null, "born_charges_e": null, "infrared_active_frequencies_cm-1": null, "permittivity_that_each_adds": null, "other_optical_frequencies_cm-1": null, "highest_polar_longitudinal_frequency_cm-1": null}, "structure": {"cell": {"a": 5.827, "c": 11.976}, "sites": [["Ag", "4d", 0, 0.5, 0.25], ["Hg", "2a", 0, 0, 0], ["Si", "2b", 0, 0, 0.5], ["Se", "8i", 0.22, 0.22, 0.3834]], "relaxed_in": "r²SCAN+rVV10", "starting_structure": "a calculated one, made by putting other elements into a structure from the Materials Project or the Crystallography Open Database and relaxing it with the learned potential PET-OMat"}, "ground_state": {"method": "r²SCAN+rVV10", "program": "dft", "energy_above_hull_meV_per_atom": 29, "magnetic_order": "none"}, "notes_on_the_results": {"notes": ["The numbers that follow are only as calculated, and are too unsure to count as results. The response to a field didn't converge with the k-points. The DFT code puts the error of ε∞ at 1.8.", "Electronic permittivity ε∞, with the ions held: 9.43 in the plane of a and b and 8.39 along c, with a mean of 9.08. Well below the gap and above the vibrations, the mean gives a refractive index of 3.014, and the birefringence is 0.174, with the lower index for a field along c.", "Born charges in e, as means over directions: Ag +1.25, Hg +2.87 (principal values +1.84, +3.39 and +3.39), Si +2.73 (principal values +2.08, +3.06 and +3.06), Se −2.02 (principal values −3.36, −1.53 and −1.18).", "The static permittivity is too unsure to count as a result. A polar vibration, at 8 cm⁻¹, is too near zero to tell whether the crystal would distort, since for such a vibration a real frequency under 20 cm⁻¹ can't be told from an imaginary one. As calculated, the static permittivity would be 29.6 in the plane of a and b and 11.1 along c, with a mean of 23.4. The polar vibrations' mean frequency, weighted by what each adds and taken over inverse squares, is only roughly 9 cm⁻¹.", "Optical vibrations at Γ, without the longitudinal shift, in cm⁻¹: 8* (×2), 34, 41*, 60* (×2), 110* (×2), 126*, 150, 158* (×2), 166, 172*, 172* (×2), 190, 219, 378* (×2), 410*. Those marked * are infrared-active. The lowest optical vibration's kinetic energy is 42% Hg, 36% Ag and 22% Se, and the highest one's 83% Si and 16% Se. With the field that a long polar wave brings, the highest frequency in any direction is 419 cm⁻¹.", "Spin–orbit coupling may invert the bands, and these values, which leave it out, could then be far off."]}, "run_times": {"this_property": ["r²SCAN+rVV10 finite-difference Γ-point phonons with their ground state, 2 runs (8 atoms): 2.5 min (200 k-points) and 5.7 min (800 k-points) on 16 vCPUs (Intel Xeon).", "r²SCAN DFPT permittivity and Born charges with their ground state (8 atoms, 200 k-points, 800-point k-mesh for the field's response in a reduced basis): 6.2 min on 16 vCPUs (AMD EPYC).", "r²SCAN DFPT permittivity and Born charges with their ground state (8 atoms, 800 k-points, 1,920-point k-mesh for the field's response in a reduced basis): 24 min on 32 vCPUs (Intel Xeon).", "Together these used 16 vCPU-hours."]}}